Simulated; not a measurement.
{"formula": "EuAmZrTiO6", "space_group": "F-43m", "property": "a calculation that gave no result", "of": {"calculation": "a Mössbauer calculation", "settings": {"element": "Eu"}}, "method": {"name": "a Mössbauer calculation, for the crystal as relaxed in r²SCAN+U (U = 1.4 eV on Ti)", "program": "dft"}, "notes": ["The remaining notes are on the crystal's structure and ground state.", "Nearly all the compounds of Am from which the hull is built are copies of like elements' compounds, so a missing competing phase is likelier than usual.", "r²SCAN can make the volume of a compound of divalent Eu 5% too small.", "A partly filled 5f shell has several states in r²SCAN, and a calculation can end in one that is up to 0.1 eV per atom above the lowest, with another gap and another ranking of the magnetic orders. In our tests against measurement, r²SCAN bound trivalent americium too weakly, by about 0.8 eV for each Am atom, and tetravalent by 0.4. So it can make americium divalent where it really isn't.", "The ground state's moments on americium are the spins alone, without the orbital moments that spin–orbit coupling brings. In trivalent americium, the usual kind, the orbital moment cancels the spin, so americium may really have no moment.", "r²SCAN+U can choose the wrong magnetic order, or give one to a crystal that really has none."], "caution": "The crystal's structure or ground state is in some doubt; see the notes after the results.", "structure": {"cell": {"a": 8.047}, "sites": [["Eu", "4a", 0, 0, 0], ["Am", "4b", 0.5, 0.5, 0.5], ["Zr", "4c", 0.25, 0.25, 0.25], ["Ti", "4d", 0.75, 0.75, 0.75], ["O", "24g", 0.507, 0.25, 0.25]], "relaxed_in": "r²SCAN+U (U = 1.4 eV on Ti)", "starting_structure": "a guess, made by putting other elements into another crystal's structure, with its cell estimated from like compounds, by learned potentials and a fit to DFT's volumes"}, "ground_state": {"method": "r²SCAN+U", "program": "dft", "energy_above_hull_meV_per_atom": 62, "magnetic_order": "ferromagnetic"}, "notes_on_the_results": {"notes": ["The electrons settled in another state when they were calculated again.", "The remaining notes are on the crystal's structure and ground state.", "r²SCAN puts europium's filled 4f states too high, which often closes a gap, and then makes its magnetic order unreliable. In that functional the crystal's electrons nearly fill whole bands, so the real one may well be a semiconductor. r²SCAN puts the filled 5f levels of americium too high and the empty ones too low, which can close a gap, and then makes its magnetic order unreliable.", "Spin–orbit coupling takes the ground state's density of states at the Fermi level from 0.12 to 0.19 per eV per atom."]}, "run_times": {"this_calculation": ["r²SCAN single point, 2 runs (10 atoms, spin-polarised): 1.9 min (4×4×4 k-mesh) and 7.5 min (9×9×9 k-mesh) on 4 vCPUs (Intel Xeon).", "r²SCAN single point (10 atoms, 9×9×9 k-mesh, spin-polarised): 2.3 min on 16 vCPUs (Intel Xeon).", "r²SCAN single point with electric field gradients, 5 runs (10 atoms, spin-polarised): from 2.1 min to 10 min (both of those: 15×15×15 k-mesh) on 16 vCPUs (Intel Xeon), summing to 28 min.", "r²SCAN single point with electric field gradients, 3 runs (10 atoms, 11×11×11 k-mesh, spin-polarised): 6.7 to 15 min each on 4 vCPUs (Intel Xeon), summing to 33 min.", "Together these used 11 vCPU-hours."]}}